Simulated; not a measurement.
{"step": "Si2H6* → 2 SiH3*", "covered_by": "acac*, 3 in the cell, or 1.9 a nm²", "abbreviations": {"acac": "acetylacetonate, C5H7O2"}, "face": "Ru(0001)", "about": "Part of a network of reactions for the thermal atomic layer deposition of Ru on itself. The slab was cut from the crystal at rev-vdW-DF2's lattice (a = 2.711, c = 4.276 Å), and is 6.4 Å thick, with its lowest 50% of atoms held. In rev-vdW-DF2's tests of this slab with Cl, CO and an adatom, a finer k-mesh than the energies' moved an energy of adsorption by up to 0.01 eV (0.5%), a wider cell (where the site was the same) by 0.01 eV (0.6%), and more held layers by 0.07 eV (3.3%), where the percentages are of those energies' mean size.", "method": "Plane-wave PAW DFT in our DFT code. rev-vdW-DF2 made the structures and vibrations, from starts that learned potentials proposed, and r²SCAN+rVV10, optB88-vdW and RPBE are single points on those structures. optB88-vdW is close kin to rev-vdW-DF2, so their agreement shows little. RPBE has no dispersion, so it binds large fragments too weakly, to the slab and to each other. A star marks what is adsorbed. Energies are electronic, with no zero-point energy unless they say so. PET-MAD ran with D3 dispersion. The slab is Ru100, with its lowest 50 atoms held, in a cell of 1.59 nm² by 25 Å, with a dipole correction. Its k-mesh is 2×2 shifted for structures and 3×3 shifted for energies, which are extrapolated from a Gaussian smearing of 0.2 eV. Each energy had a search for lower electronic states. rev-vdW-DF2's also tested for a magnet, and the other methods have spin only where it found one. In a bond or a structure the slab's atoms are marked (s) and the layer's (l), and z is from the slab's highest atom under the layer alone. Atoms count as bonded within 1.22 times the sum of their covalent radii plus 0.1 Å, and hollows of different stacking aren't told apart. Wavenumbers are with the slab held still, so by the reduced mass the stretch of a bond to one of its atoms is too low, by up to about half where that atom is much the lighter. The layer is held still too, so the stretch of a heavy atom's bond to one of its light atoms can be several times too low. The layer's copies are spectators, and whatever the equation names is added to them. Every structure has that same count, which stay whole on the slab but are arranged anew, and its energy is taken against the layer alone, as its own search arranged it, which needn't be the lowest way. What is added can squeeze the spectators into the rest of a small cell, which can cost more than on a wide face at this coverage. Only a metal atom that is added, bare or in a complex, may bond to spectators, and not if one of its ligands is their like. Any other bond to one counts as another species, and so as another step. Whether such a layer would form, or last at a process's temperature, isn't tested here. Each reactant and product is at its lowest found, in a cell of its own with the whole layer. But Si2H6* was sought by landing the free molecule, so a lower form may lie behind a barrier. A path may pass through such a form, and the values still count from the given one.", "the_layer_alone_in_rev-vdW-DF2": {"copies_by_their_bonds": {"C to 1 Ru (×2); C to 2 Ru; O to 2 Ru (×2)": 3}}, "search": "The learned potential PET-MAD began 18 scans and 40 guesses with the bonds half made, tried tops in 64 further arrangements of the spectators, and refined the lowest. DFT tried 4 of its lowest paths, and a lower one may exist. Moves between sites, of the spectators too, are taken to be faster than the step.", "known_errors": ["Against 15 barriers of small molecules on Ru, Rh, Ir and NiAl, derived from measurements (three are those of functionals that match molecular beams, one of them RPBE), the mean absolute error was 0.41 eV (46% of the mean size) in rev-vdW-DF2, 0.50 (55%) in r²SCAN+rVV10, 0.35 (39%) in optB88-vdW and 0.16 (18%) in RPBE. On average rev-vdW-DF2 put the 7 from the gas 0.56 eV (77%) too low, the 5 splittings on the surface 0.29 eV (31%) too low and the 3 recombinations 0.28 eV (22%) too high. In rev-vdW-DF2, 29 differences between them of over 0.2 eV (0.87 on average) were 58% off, and 86% had the right sign. So rev-vdW-DF2 missed our pass mark (0.2 eV and 25%, with differences under 50% off and 85% right in sign). RPBE met it. Trends between faces are barely tested. No measured case had a halogen, a precursor or a large ligand, or was on Mo or a silicide.", "That check is of clean faces. Among spectators only two values were checked, water's binding among O on Ru and CO's barrier to burning among O on Rh (with 0.44 of a layer, against the measured 0.5), and the mean absolute error was 0.18 eV (20% of the mean size) in rev-vdW-DF2, 0.33 (37%) in r²SCAN+rVV10, 0.18 (21%) in optB88-vdW and 0.27 (30%) in RPBE. These are too few for a pass.", "A lower arrangement may exist. A fragment that is no step's reactant has seldom had such a start.", "Of 161 random states and tops on covered faces, a search twice as long from another seed found one lower by over 0.1 eV for 29 (18%), by 1.12 eV at most, and only a higher one for 25. It found one for 1 of the 2 that had none.", "In 14 random cases with no spin in the narrower cells, VASP's r²SCAN+rVV10 gave the saddles' heights over their two ends within 0.008 eV of this program's on average (1.0% of their mean size), and 0.04 eV at worst."], "outcome": "The top is a saddle that was converged on DFT's forces, with a negative curvature along its mode. DFT relaxations from its two sides gave the structures before and after it. Those could stop at 0.05 eV/Å, so either may be a shelf and no true minimum. The Si–Si distance is already 3.10 Å in the minimum before this saddle, which is past what counts as a bond. ", "top_above_the_reactants_eV": {"covered": {"rev-vdW-DF2": 0.94, "r²SCAN+rVV10": 0.97, "optB88-vdW": 0.9, "RPBE": 0.76, "range": "0.21 eV, 24% of their mean size (0.07 eV without RPBE)"}}, "top_above_the_free_molecule_eV": {"covered": {"rev-vdW-DF2": -3.7, "r²SCAN+rVV10": -4.4, "optB88-vdW": -3.4, "RPBE": -2.4, "range": "2.00 eV, 58% of their mean size (1.00 eV without RPBE)", "signs": "agree"}}, "top_above_the_products_eV": {"covered": {"rev-vdW-DF2": 1.07, "r²SCAN+rVV10": 1.2, "optB88-vdW": 1.07, "RPBE": 0.72, "range": "0.48 eV, 47% of their mean size (0.13 eV without RPBE)"}}, "reaction_energy_eV": {"covered": {"rev-vdW-DF2": -0.13, "r²SCAN+rVV10": -0.23, "optB88-vdW": -0.16, "RPBE": 0.04, "range": "0.27 eV, 193% of their mean size (0.10 eV without RPBE)", "signs": "differ, but only by RPBE's"}}, "entrance": "PET-MAD pressed the molecule through the layer onto the slab and lifted it off in several ways, and DFT relaxed only the highest point of the lowest one or two, with the height of its centre held and springs that keep its bonds from stretching far, which can raise it. A point whose layer then moved by over 0.8 Å is passed over, so the easiest way in may be lower. It lay 5.9 Å from the slab, and at -0.03 eV against the free molecule in rev-vdW-DF2. So no clear barrier over the gas was seen, but the potential may hide one further in. The layer moved by up to 0.7 Å in that relaxation, so a point further in may lie higher.", "rates": {"about": "By transition-state theory, at kT/h over the highest in free energy of the top and the two sides, with no tunnelling, diffusion or count of equivalent paths. Where two fragments meet, a constant is per site, and is to be multiplied by both coverages. The adsorbate's atoms vibrate harmonically on a rigid slab, with imaginary modes and those under 50 cm⁻¹ raised to that, which understates the entropy of what is loosely bound. They leave out the layer's own vibrations and the entropy of its arrangements.", "°C": [200, 300, 400], "forward": {"rev-vdW-DF2_zero_point_change_to_the_top_eV": -0.01, "rev-vdW-DF2_prefactor_over_the_top_at_300_°C_per_s": "5.1e+12", "log10_rate_constant_per_s": {"rev-vdW-DF2": [2.8, 4.5, 5.8], "r²SCAN+rVV10": [2.5, 4.3, 5.5], "optB88-vdW": [3.2, 4.9, 6.0], "RPBE": [4.7, 6.2, 7.1], "range": [2.2, 1.9, 1.6], "range_without_RPBE": [0.7, 0.6, 0.5]}}, "backward": {"rev-vdW-DF2_zero_point_change_to_the_top_eV": 0.07, "rev-vdW-DF2_prefactor_over_the_top_at_300_°C_per_s": "1.0e+12", "log10_rate_constant_per_s": {"rev-vdW-DF2": [0.0, 2.0, 3.5], "r²SCAN+rVV10": [-1.4, 0.9, 2.5], "optB88-vdW": [0.0, 2.0, 3.5], "RPBE": [3.7, 5.1, 6.1], "range": [5.1, 4.2, 3.6], "range_without_RPBE": [1.4, 1.1, 1.0]}}, "from_the_gas": {"about": "Of an ideal gas that is trapped at every collision, and then either leaves or takes this step, on 15 sites a nm². It assumes a free way to where the path begins, which may be a ready hole in the layer, so the real chance may be orders of magnitude lower.", "collisions_per_site_and_s_at_10_Pa": [10000.0, 9300.0, 8600.0], "log10_chance_per_collision_if_the_way_in_is_free": {"rev-vdW-DF2": [0.0, 0.0, 0.0], "r²SCAN+rVV10": [0.0, 0.0, 0.0], "optB88-vdW": [0.0, 0.0, 0.0], "RPBE": [0.0, 0.0, 0.0], "range": [0.0, 0.0, 0.0], "range_without_RPBE": [0.0, 0.0, 0.0]}}}, "in_rev-vdW-DF2": {"apart": {"Si2H6*": "Si to 3 Ru (×2); H to 1 Ru (×4)", "SiH3*": "Si to 3 Ru; H to 1 Ru (×2)"}, "along_the_path": {"before": {"eV_against_the_top_on_the_structures_mesh": -0.65, "parting_Si1–Si5_Å": 3.1, "bonded": "Si to 3 Ru (×2); H to 1 Ru (×4)"}, "top": {"eV_against_the_top_on_the_structures_mesh": 0.0, "parting_Si1–Si5_Å": 3.98, "bonded": "Si to 3 Ru; H to 1 Ru (×4); Si to 4 Ru"}, "after": {"eV_against_the_top_on_the_structures_mesh": -0.15, "parting_Si1–Si5_Å": 4.51, "bonded": "Si to 3 Ru (×2); H to 1 Ru (×4)"}}, "at_the_top": {"bonds_to_the_slab_Å": {"Si1–Ru(s)": [2.32, 2.4, 2.4], "H2–Ru(s)": [1.7], "H4–Ru(s)": [1.69], "Si5–Ru(s)": [2.26, 2.31, 2.74, 2.96], "H6–Ru(s)": [1.68], "H8–Ru(s)": [1.65]}, "own_bonds_Å": {"Si1–H2": 1.79, "Si1–H3": 1.5, "Si1–H4": 1.83, "Si5–H6": 1.82, "Si5–H7": 1.49}, "bader_charge_e": 0.62, "bader_charges_e": {"Si1": 1.5, "H2": -0.35, "H3": -0.64, "H4": -0.34, "Si5": 1.53, "H6": -0.27, "H7": -0.62, "H8": -0.18}, "work_function_eV": {"the_layer_alone": 4.08, "with_it": 3.59}, "wavenumbers_cm-1": "128i 196 214 263 333 345 371 390 430 470 490 495 520 563 660 777 798 878 1699 1732 1784 1850 2087 2149", "to_the_nearest_spectators_Å": ["H8–O(l) 2.49", "Si5–O(l) 2.83", "Si1–O(l) 3.48"], "structure_Å": "Si1 0.00 0.00 1.68; H2 -0.11 1.79 1.62; H3 -0.02 0.01 3.18; H4 -1.63 -0.83 1.65; Si5 3.41 -2.04 1.63; H6 4.13 -0.37 1.53; H7 3.50 -2.10 3.12; H8 2.14 -3.49 1.48; Ru(s) -1.49 -0.79 -0.03; Ru(s) 1.32 -0.80 -0.06; Ru(s) -0.10 1.64 -0.07; Ru(s) 2.51 -3.18 -0.10; Ru(s) 5.36 -3.07 0.00; Ru(s) 3.98 -0.64 -0.12; O(l) 0.95 -5.62 2.01; O(l) 6.24 -2.03 1.67; O(l) 2.89 1.93 1.92"}}, "notes": ["Some of the clean face's values are from a cell of another width."], "doubts": ["Some of these results are doubtful; see the notes after them."], "notes_on_the_results": {"doubts": ["On PET-MAD 32 of 56 starts of Si2H6* broke up, so it may split where it reaches the slab, as most of those starts put it in a ready hole in the layer. Its state is only the lowest that stayed whole."]}, "run_times": ["a search for a fragment's layers with the learned potential PET-MAD (226 atoms): 8,138 s on 16 vCPUs (AMD EPYC).", "anneals by molecular dynamics, and relaxations with a learned potential, and not DFT (142 atoms): 126 s on one shared H100.", "relaxations with a learned potential, and not DFT (142 atoms): 2 s on one shared H100.", "rev-vdW-DF2 relaxation of a slab in our DFT code, 4 runs (142 atoms): 191 to 346 s each on 16 vCPUs (AMD EPYC, Intel Xeon).", "rev-vdW-DF2 single point on a slab in our DFT code, with a search for lower electronic states, 4 runs (142 to 150 atoms): 81 to 1,319 s each on 16 vCPUs (AMD EPYC, Intel Xeon).", "a search for a fragment's poses with the learned potential PET-MAD (108 atoms): 309 s on 16 vCPUs (AMD EPYC).", "a search for a fragment's poses among spectators with the learned potential PET-MAD (150 atoms): 1,727 s on 16 vCPUs (AMD EPYC).", "a search for a step's saddles with the learned potential PET-MAD (150 atoms): 3,704 s on 16 vCPUs (Intel Xeon).", "rev-vdW-DF2 search for a saddle and its ends in our DFT code, with the learned potential PET-MAD choosing the steps, 3 runs (150 atoms): 539 to 22,051 s each on 16 vCPUs (AMD EPYC, Intel Xeon).", "r²SCAN+rVV10 single point on a slab in our DFT code, with a search for lower electronic states, 2 runs (142 to 150 atoms): 417 to 993 s each on 16 vCPUs (AMD EPYC, Intel Xeon).", "optB88-vdW single point on a slab in our DFT code, with a search for lower electronic states, 2 runs (142 to 150 atoms): 172 to 183 s each on 16 vCPUs (AMD EPYC).", "RPBE single point on a slab in our DFT code, with a search for lower electronic states, 2 runs (142 to 150 atoms): 122 to 133 s each on 16 vCPUs (AMD EPYC).", "rev-vdW-DF2 force constants of an adsorbate by finite differences in our DFT code, 2 runs (150 atoms): 828 to 1,349 s each on 16 vCPUs (AMD EPYC, Intel Xeon)."]}